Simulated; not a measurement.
{"formula": "KSrPO4", "space_group": "Pnma", "property": "surface energy and band edges", "of": {"face": "(2 1 0)", "termination": "O, with O at 0.62 Å beneath it as cut"}, "method": {"name": "r²SCAN on a slab, with HSE06 for the band edges that are marked so", "program": "dft", "known_error": "In our tests on ten faces, ionisation energies were on average 0.4 eV off in HSE06 and 0.8 in r²SCAN, and up to 1.1 and 1.7 too low (MgO), and seven faces' affinities 0.3 and 0.4 eV off on average, and up to 0.9 and 1.2; the surface energy is untested."}, "notes": ["The band edges are the crystal's own, and leave out the face's states in the gap.", "The cut isn't flat, but goes round some atoms.", "The cut breaks 18.7 K–O (2.66 to 3.05 Å) and 12.5 Sr–O (2.57 to 3.01 Å) bonds per nm², for the two new faces together.", "The slab is bare and stoichiometric. A learned potential (PET-OMat) chose its cut and starting positions, from which r²SCAN relaxed it, with its middle held. A reconstruction may have been missed.", "The remaining notes are on the crystal's structure and ground state.", "The gap in r²SCAN is typically 20 to 30% too narrow, by our tests."], "caution": "Some of these results are doubtful; see the notes after them.", "values": {"surface_energy_J_per_m2": 0.64, "ionisation_energy_eV": 6.39, "electron_affinity_eV": 0.29, "ionisation_energy_hse06_eV": 7.2, "electron_affinity_hse06_eV": 0.09, "gap_at_face_eV": 4.8, "filled_surface_states_above_valence_top_eV": 0.33, "empty_surface_states_below_conduction_bottom_eV": 0.97, "tensile_surface_stress_averaged_over_directions_N_per_m": 0.3, "outer_atoms_move_out_from_slab_middle_A": {"O": -0.17}}, "structure": {"cell": {"a": 7.347, "b": 5.549, "c": 9.631}, "sites": [["K", "4c", 0.1571, 0.25, 0.085], ["Sr", "4c", 0.4964, 0.25, 0.8035], ["P", "4c", 0.2279, 0.25, 0.4173], ["O", "4c", 0.0184, 0.25, 0.4237], ["O", "4c", 0.3059, 0.25, 0.5671], ["O", "8d", 0.207, 0.5215, 0.8402]], "relaxed_in": "r²SCAN", "starting_structure": "a measured one from the Crystallography Open Database", "slab": {"atoms": 168, "thickness_A": 18.4, "surface_cell": {"a": 9.63, "b": 13.31, "gamma": 90.0}}}, "ground_state": {"method": "r²SCAN", "program": "dft", "energy_above_hull_meV_per_atom": 0, "magnetic_order": "none"}, "notes_on_the_results": {"notes": ["The lowest of the face's empty states lies only 1.26 eV under the vacuum level, and so may reach well outside the face.", "The gap is wider than any in our tests, so the band edges may be off by more than in those."]}, "run_times": {"this_property": ["The learned potential PET-OMat, first guess at the structure, which DFT may not use (28 atoms): 11 s on 4 vCPUs (AMD EPYC).", "The learned potential PET-OMat, screening and relaxations of candidate slabs, 3 runs (at most 128 atoms): from 3.6 min (1 face) to 24 min (13 faces) on 16 vCPUs (AMD EPYC), summing to 32 min.", "r²SCAN relaxation in a fixed cell, 6 runs (cell with vacuum): from 24 s (56 atoms, 9 k-points, 5 steps) to 83 s (168 atoms, 4 k-points, 5 steps) on 16 vCPUs (AMD EPYC), summing to 4.7 min.", "r²SCAN single point, 7 runs (cell with vacuum): from 22 s (56 atoms, 8 k-points) to 1.7 min (168 atoms, 6 k-points) on 16 vCPUs (AMD EPYC), summing to 4.7 min.", "r²SCAN single point, 5 runs: from 16 s (28 atoms, 36 k-points) to 40 s (56 atoms, 6 k-points, cell with vacuum) on 4 vCPUs (AMD EPYC), summing to 2.1 min.", "r²SCAN single point with band energies, 3 runs (cell with vacuum): from 89 s (84 atoms, 8 k-points, bands at 18 k-points) to 4.1 min (168 atoms, 6 k-points, bands at 12 k-points) on 16 vCPUs (AMD EPYC), summing to 7.2 min.", "r²SCAN single point with band energies, 2 runs (28 atoms, bands at 1 k-point): 14 s (24 k-points) and 16 s (18 k-points) on 4 vCPUs (AMD EPYC).", "HSE06 single point with band energies (28 atoms, 18 k-points, bands at 1 k-point): 21 s on 16 vCPUs (AMD EPYC).", "HSE06 single point, 3 runs (cell with vacuum): from 42 s (56 atoms, 3 k-points) to 2.6 min (112 atoms, 2 k-points) on 16 vCPUs (AMD EPYC), summing to 4.4 min.", "Together these used 14 vCPU-hours.", "These runs were for 3 cuts of its faces together."]}}